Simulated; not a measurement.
{"material": "amorphous Ge₂₇As₂₃Se₄₄S₆", "nominal_atomic_percent": {"As": 23.0, "Ge": 27.0, "S": 6.0, "Se": 44.0}, "how_its_cells_were_made": "A learned potential (a NEP) cooled 6 melts of about 100 atoms (starting temperature 1200 K) at 0.7 K/ps, under 0.3 GPa, and another, PET-MAD, annealed them. VASP, in r²SCAN+rVV10 without spin, then relaxed each glass's atoms and volume at 0 K. The melts were cooled under a load, which was chosen to bring six trial glasses near their measured densities. So fast a quench leaves more disorder than a real glass has, and the composition may really crystallise or unmix.", "cell": "Number 3 of 6. One cell's values scatter about the glass's.", "atoms_in_the_cell": {"As": 22, "Ge": 26, "S": 6, "Se": 43}, "structure": {"method": "A learned potential's quench, last relaxed in r²SCAN+rVV10 by our DFT code.", "cubic_cell_side_angstrom": 14.098, "positions_angstrom": {"As": [[6.36, 2.61, 9.8], [13.03, 1.33, 6.1], [13.98, 4.22, 2.93], [10.38, 6.14, 3.77], [12.28, 4.8, 4.66], [11.04, 14.02, 8.98], [8.91, 9.56, 4.26], [6.7, 1.72, 7.47], [4.49, 4.01, 6.19], [6.9, 4.15, 6.66], [11.75, 8.24, 4.01], [11.48, 3.18, 12.02], [9.31, 12.29, 9.49], [13.52, 6.9, 5.23], [9.13, 1.32, 13.56], [11.58, 13.5, 6.6], [4.95, 11.63, 0.57], [11.01, 10.46, 9.44], [5.53, 4.25, 13.41], [3.43, 13.52, 5.08], [0.73, 11.42, 0.54], [4.24, 1.7, 6.96]], "Ge": [[4.92, 13.65, 11.58], [6.27, 4.64, 2.8], [1.69, 10.43, 7.24], [3.93, 10.59, 12.7], [3.99, 2.1, 9.35], [11.19, 10.13, 1.02], [2.41, 11.59, 3.99], [2.91, 7.43, 14.08], [4.8, 8.33, 7.4], [8.35, 11.24, 7.45], [7.22, 5.98, 13.9], [9.55, 6.27, 11.71], [8.01, 8.02, 5.99], [9.62, 13.59, 2.11], [3.71, 5.21, 8.14], [6.88, 12.67, 4.49], [2.56, 7.58, 9.78], [0.26, 4.84, 13.59], [13.31, 12.04, 7.59], [10.45, 9.69, 11.73], [3.66, 5.16, 0.66], [8.24, 9.9, 13.05], [0.31, 14.0, 3.04], [10.81, 3.57, 9.66], [2.87, 10.97, 1.68], [11.16, 3.09, 6.35]], "S": [[9.31, 8.99, 0.81], [2.01, 3.69, 0.26], [9.77, 11.0, 5.73], [1.37, 12.66, 7.36], [3.14, 0.4, 10.52], [4.22, 8.35, 12.47]], "Se": [[1.58, 11.1, 12.42], [12.57, 4.73, 1.05], [2.78, 9.99, 9.27], [7.86, 9.0, 8.2], [6.51, 2.98, 1.07], [11.16, 11.87, 2.65], [7.58, 3.53, 4.41], [12.53, 1.21, 3.73], [9.28, 4.85, 13.61], [11.52, 7.49, 11.75], [5.93, 7.05, 5.47], [5.39, 11.42, 10.99], [3.93, 4.88, 3.02], [13.8, 3.58, 11.61], [0.04, 11.82, 3.91], [0.76, 7.14, 13.12], [11.08, 0.8, 12.13], [2.49, 3.91, 9.71], [2.06, 1.12, 4.14], [12.82, 8.6, 1.88], [2.41, 6.97, 7.24], [9.53, 1.81, 8.62], [11.85, 11.08, 13.06], [13.53, 9.75, 6.9], [9.84, 6.44, 6.13], [3.17, 8.62, 2.0], [8.32, 13.23, 0.16], [12.98, 11.76, 9.96], [0.96, 6.34, 3.5], [7.03, 10.69, 3.23], [5.12, 6.65, 9.4], [2.95, 9.71, 5.34], [7.53, 7.6, 12.07], [5.17, 13.93, 3.47], [10.43, 1.64, 1.49], [6.95, 0.65, 11.02], [6.29, 12.23, 6.75], [12.54, 4.06, 8.19], [4.28, 13.79, 13.87], [9.06, 5.24, 9.65], [8.68, 0.09, 4.21], [6.98, 6.81, 2.0], [0.64, 13.88, 0.71]]}}, "density": {"method": "The volume that VASP's r²SCAN+rVV10 gave after the learned potential's quench.", "known_error": "It was about 4% under the measured density in 32 chalcogenide glasses and films.", "g_per_cm3": 4.22}, "thermal_conductivity": {"method": "Calculated by the harmonic theory of Allen and Feldman, in r²SCAN+rVV10 without spin, by our plane-wave PAW DFT code. That relaxed the cell's atoms again at its volume, to 0.003 eV/Å, and found its force constants by perturbation theory, at 300 eV and Γ. They were interpolated to 4×4×4 wavevectors, with the long-ranged forces of the Born charges. A mode's diffusivity sums its couplings to the others by the heat flux, and we gave that sum's delta function a Gaussian's standard deviation of 0.46 meV, which is four spacings of the lower half of the modes. The modes have Bose–Einstein statistics, and the structure is frozen at every temperature. Anharmonicity, the long free paths of sound waves, any electrons' heat and a film's interfaces are left out.", "known_error": "It usually reads low, and it failed its check on changes. For about 35 chalcogenide glasses and films at room temperature, it gave a median of about 0.75 of the measured value, and 0.6 to 1.15 for eight in ten. Most bulk selenides read about 0.7, as did Ge₂Sb₂Te₅, the best-measured film, while one laboratory's films and two Te-rich glasses mostly read high. It followed the changes among bulk Ge–Ga–Se glasses, but among like tellurides it did worse than assuming none. Other temperatures are unchecked, and many such glasses soften or crystallise below 600 K.", "at_300_k_w_per_m_k": 0.158, "along_x_y_and_z_at_300_k_w_per_m_k": [0.15, 0.158, 0.166], "by_temperature_w_per_m_k": {"100 K": 0.141, "150 K": 0.15, "200 K": 0.155, "250 K": 0.157, "300 K": 0.158, "400 K": 0.159, "500 K": 0.16, "600 K": 0.16}}, "dielectric_response": {"method": "Perturbation theory in r²SCAN+rVV10 by our DFT code, on one shifted k-point, with the ions' part from the harmonic modes at Γ. One soft mode can dominate that part in a cell.", "known_error": "These weren't checked against measurements, and defect levels in a quenched cell's gap can inflate them. In 99 chalcogenide cells the electronic constant was a median 6% above that of a method in VASP, and the static one 9%.", "electronic_dielectric_constant": 7.47, "static_dielectric_constant": 10.0, "mean_born_charges_e": {"As": 0.56, "Ge": 2.16, "S": -1.66, "Se": -1.36}}, "run_times": ["r²SCAN+rVV10 relaxation, perturbation theory with a field and Allen–Feldman sums in our DFT code (97 atoms): 740 s on 16 vCPUs (AMD EPYC)."]}